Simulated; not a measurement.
{"title": "Ga dissolved in ZrN", "series": ["Ga in conducting nitrides, between the sites", "Ga in conducting nitrides, on a metal's site", "Ga in conducting nitrides, on a non-metal's site", "Guests in ZrN, between the sites", "Guests in ZrN, on the N site", "Guests in ZrN, on the Zr site"], "method": "Plane-wave PAW DFT in our DFT code, in a neutral periodic cell of the ideal crystal, of fixed size, at 0 K, with no zero-point energy or spin–orbit coupling. The learned potential PET-OMat-S 1.0 proposed starting structures, and gives none of the values. r²SCAN relaxed them with quicker settings: a 2×2×2 k-mesh, a smearing of 0.2 eV, coarser grids, larger cores for a host's late metals, and plane waves that fade out around 390 eV. r²SCAN's energies are single points at those structures, on a 6×6×6 mesh (interpolated from a coarser one) with that cutoff at 510 eV and a search for lower electronic and magnetic states, and are extrapolated from a smearing of 0.1 eV to none. PBEsol, RPBE and optB86b-vdW gave single points on the coarse mesh, with spin only where r²SCAN has moments and with those structures stretched to each one's own lattice, and take r²SCAN's correction for the mesh.", "definitions": "A solution energy is that of putting one guest atom in the crystal, and is positive where that costs energy. The guest comes from orthorhombic (α) Ga. A removed host atom goes to a reservoir at either of two limits. Each is where the host meets that pure element (hexagonal close-packed Zr; N₂ gas) or, if that comes first, where the other element's vacancies cost nothing. Each method has its own limits, which are named as in r²SCAN. These are outer bounds, which ignore antisites, the host's other compounds and any that the guest would form. A relaxation volume is by how much the defect would swell a free crystal, from the cell's pressure. The strain energy is roughly what that swelling would take off the solution energy, and hasn't been taken off. A route's highest saddle includes the making of any vacancy, and so is its activation energy in equilibrium, along its easiest direction. Routes and sites that aren't listed aren't compared, and may be lower.", "known_errors": "These solution energies haven't been checked against measurements. Interstitials' barriers in compounds haven't been checked against measurements. In compounds, activation energies were on average 51% off the measured ones, and 9 of 10 were too high. That misses our mark for the values. In tests, a final mesh 1.6 times as dense moved 9 solution energies by 0.03 eV on average (0.9% of their size, and 0.06 eV at most). Cells of twice the size moved 15 solution energies by 0.05 eV on average (1.4% of their size, and 0.19 eV at most). VASP in our DFT code's place moved 9 solution energies by 0.01 eV on average (0.3% of their size, and 0.03 eV at most).", "host": {"name": "ZrN", "structure": "rock salt", "space_group": "Fm-3m (225)", "r²SCAN lattice constants, Å": [4.586, 4.586, 4.586], "r²SCAN bulk modulus, GPa": 262, "supercell": "128 sites, at least 12.97 Å from their images", "formation energy, eV per atom": {"r²SCAN": -1.94, "PBEsol": -1.94, "RPBE": -1.54, "optB86b-vdW": -1.95}, "r²SCAN mean Bader charges, e": {"Zr": 1.98, "N": -1.98}, "r²SCAN chemical potentials, in eV from the pure elements'": {"Zr-rich (where N vacancies cost nothing)": {"Zr": -0.4, "N": -3.48}, "N-rich (where Zr vacancies cost nothing)": {"Zr": -2.62, "N": -1.26}}}, "sites": {"on the Zr site": {"solution energy, eV": {"against pure Zr": {"r²SCAN": 4.6, "PBEsol": 4.6, "RPBE": 4.36, "optB86b-vdW": 4.61}, "Zr-rich (where N vacancies cost nothing)": {"r²SCAN": 4.19, "PBEsol": 4.13, "RPBE": 3.91, "optB86b-vdW": 4.21}, "N-rich (where Zr vacancies cost nothing)": {"r²SCAN": 1.98, "PBEsol": 1.16, "RPBE": 1.94, "optB86b-vdW": 1.4}}, "agreement": "r²SCAN, PBEsol, RPBE and optB86b-vdW put its value against pure Zr from 4.36 to 4.61 eV, a spread of 5% of r²SCAN's value.", "in r²SCAN": {"guest's nearest atoms' distances, Å": {"N": [2.2, 2.2, 2.2, 2.21, 2.21, 2.22]}, "guest's Bader charge, e": 1.58, "guest's Bader volume, Å³": 8.7, "guest's moment, μB": 0.0, "relaxation volume, Å³": -3.1, "those distances in the perfect crystal, Å": {"N": [2.29, 2.29, 2.29, 2.29, 2.29, 2.29]}, "guest's distance from the site, Å": 0.01, "largest move of a host atom, Å": 0.09, "strain energy of the fixed cell, eV": 0.01, "atoms around the guest (x y z from it, Å)": "N -2.20 0.00 0.00; N 0.00 -2.20 0.00; N 0.01 0.01 2.20; N 0.00 0.00 -2.21; N 2.21 0.01 0.00; N 0.01 2.22 0.00; Zr -2.28 0.00 2.29; Zr 0.01 -2.29 2.29; Zr -2.28 2.29 0.00; Zr 2.30 -2.28 0.00; Zr -2.29 -2.29 0.00; Zr 2.29 0.00 -2.29; Zr 0.00 2.29 -2.29; Zr -2.29 0.00 -2.30; Zr 0.00 -2.29 -2.30; Zr 2.30 0.01 2.29; Zr 0.01 2.30 2.29; Zr 2.30 2.30 0.00"}}, "on the N site": {"solution energy, eV": {"against pure N": {"r²SCAN": 6.57, "PBEsol": 6.62, "RPBE": 5.9, "optB86b-vdW": 6.61}, "Zr-rich (where N vacancies cost nothing)": {"r²SCAN": 3.09, "PBEsol": 3.22, "RPBE": 3.27, "optB86b-vdW": 3.11}, "N-rich (where Zr vacancies cost nothing)": {"r²SCAN": 5.31, "PBEsol": 6.19, "RPBE": 5.24, "optB86b-vdW": 5.93}}, "agreement": "r²SCAN, PBEsol, RPBE and optB86b-vdW put its value against pure N from 5.90 to 6.62 eV, a spread of 11% of r²SCAN's value.", "in r²SCAN": {"guest's nearest atoms' distances, Å": {"Zr": [2.45, 2.45, 2.45, 2.45, 2.45, 2.45]}, "guest's Bader charge, e": -1.66, "guest's Bader volume, Å³": 18.7, "guest's moment, μB": 0.0, "relaxation volume, Å³": 14.8, "those distances in the perfect crystal, Å": {"Zr": [2.29, 2.29, 2.29, 2.29, 2.29, 2.29]}, "guest's distance from the site, Å": 0.0, "largest move of a host atom, Å": 0.16, "strain energy of the fixed cell, eV": 0.12, "atoms around the guest (x y z from it, Å)": "Zr 2.45 0.00 0.00; Zr -2.45 0.00 0.00; Zr 0.00 2.45 0.00; Zr 0.00 -2.45 0.00; Zr 0.00 0.00 2.45; Zr 0.00 0.00 -2.45; N 2.33 2.33 0.00; N -2.33 0.00 -2.33; N 0.00 2.33 2.33; N 2.33 0.00 2.33; N 0.00 -2.33 -2.33; N -2.33 2.33 0.00; N -2.33 -2.33 0.00; N 0.00 2.33 -2.33; N 2.33 0.00 -2.33; N 0.00 -2.33 2.33; N -2.33 0.00 2.33; N 2.33 -2.33 0.00"}}, "added, as an interstitial": {"solution energy, eV": {"r²SCAN": 8.06, "PBEsol": 8.26, "RPBE": 7.91, "optB86b-vdW": 8.16}, "agreement": "r²SCAN, PBEsol, RPBE and optB86b-vdW put it from 7.91 to 8.26 eV, a spread of 4% of r²SCAN's value.", "in r²SCAN": {"form": "The guest is on a site of N, 0.09 Å from its centre. An atom of N lies off the sites, 1.85 Å from the guest.", "guest's nearest atoms' distances, Å": {"N": [1.85]}, "guest's Bader charge, e": -0.92, "guest's Bader volume, Å³": 16.2, "guest's moment, μB": 0.0, "relaxation volume, Å³": 23.9, "atoms around the guest (x y z from it, Å)": "N 1.07 1.07 -1.07; Zr 0.05 0.05 2.44; Zr 0.05 -2.44 -0.06; Zr -2.44 0.05 -0.06; Zr 0.02 2.52 -0.01; Zr 2.52 0.02 -0.01; Zr 0.02 0.02 -2.53; N 0.05 -2.27 2.27; N -2.27 0.05 2.27; N -2.27 -2.27 -0.05; N 2.39 -2.27 -0.05; N -2.27 2.39 -0.05; N -2.27 0.06 -2.39; N 0.06 -2.27 -2.39; N 2.39 0.05 2.28; N 0.05 2.39 2.28", "strain energy of the fixed cell, eV": 0.3}}}, "compared": {"Zr-rich (where N vacancies cost nothing)": {"lowest of these sites": {"r²SCAN": "N site", "PBEsol": "N site", "RPBE": "N site", "optB86b-vdW": "N site"}, "each route's highest saddle over the guest on its lowest site, or in a pair with a vacancy where that lies lower, eV": {"as an interstitial": {"r²SCAN": 8.24, "PBEsol": 7.98, "RPBE": 7.59, "optB86b-vdW": 8.03}, "by N vacancies": {"r²SCAN": 3.32, "PBEsol": 3.21, "RPBE": 2.98, "optB86b-vdW": 3.25}}, "such a pair's depth under the lowest site, with its vacancy paid for and with no clusters, eV": {"on N sites": {"r²SCAN": 0.18, "PBEsol": 0.18, "RPBE": 0.16, "optB86b-vdW": 0.19}}, "lowest of these routes": {"r²SCAN": "by N vacancies", "PBEsol": "by N vacancies", "RPBE": "by N vacancies", "optB86b-vdW": "by N vacancies"}}, "N-rich (where Zr vacancies cost nothing)": {"lowest of these sites": {"r²SCAN": "Zr site", "PBEsol": "Zr site", "RPBE": "Zr site", "optB86b-vdW": "Zr site"}, "each route's highest saddle over the guest on its lowest site, eV": {"as an interstitial": {"r²SCAN": 9.17, "PBEsol": 9.85, "RPBE": 8.76, "optB86b-vdW": 9.56}, "by N vacancies": {"r²SCAN": 8.69, "PBEsol": 11.03, "RPBE": 8.09, "optB86b-vdW": 10.42}}, "lowest of these routes": {"r²SCAN": "by N vacancies", "PBEsol": "as an interstitial", "RPBE": "by N vacancies", "optB86b-vdW": "as an interstitial"}}}, "run_times": ["r²SCAN relaxation of the perfect supercell, in our DFT code (128 atoms): 57 s on 16 vCPUs (AMD EPYC).", "r²SCAN single points at the full cutoff, on the fine mesh with a search for lower electronic states, and on the coarse mesh, in our DFT code (128 atoms): 1,172 s on 16 vCPUs (Intel Xeon).", "single points in PBEsol, RPBE, optB86b-vdW, in our DFT code (128 atoms): 121 s on 8 vCPUs (AMD EPYC).", "relaxations of a reference crystal or molecule in each functional, in our DFT code, 8 runs (2 to 8 atoms): 6 to 79 s each on 8 vCPUs (AMD EPYC).", "a search for single sites' forms with the learned potential PET-OMat-S 1.0, which only proposes structures, 2 runs (128 atoms): 73 to 85 s each on 4 vCPUs (AMD EPYC).", "r²SCAN relaxations of one site, in our DFT code, 2 runs (128 atoms): 79 to 82 s each on 8 vCPUs (AMD EPYC 9755).", "r²SCAN single points at the full cutoff, on the fine mesh with a search for lower electronic states, and on the coarse mesh, in our DFT code, 6 runs (128 to 129 atoms): 35 to 47 s each on one H100.", "single points in PBEsol, RPBE, optB86b-vdW, in our DFT code, 3 runs (128 to 129 atoms): 11 to 31 s each on one H100.", "a search for forms and paths with the learned potential PET-OMat-S 1.0, which only proposes structures (129 atoms): 1,821 s on 8 vCPUs (AMD EPYC).", "a stretch of the search for the lowest path, which is many r²SCAN relaxations and elastic bands, in our DFT code (129 atoms): 149 s on one H100."]}